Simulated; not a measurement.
{"formula": "MgCu6In", "space_group": "Amm2", "property": "orbital make-up of the electronic states", "method": {"name": "r²SCAN, with Löwdin's projections of the states", "program": "our DFT code", "known_error": "In our tests on 61 crystals, our DFT code and VASP agreed within 0.05 eV on a centre and 1 point on a share nine times in ten, but another choice of orbitals often changes a share by 10 to 60% of itself, and typically moves a centre by 0.1 eV, or by 0.3 for an early metal's d and 0.7 for a metal's p."}, "notes": ["Our DFT code projects the states on free atoms' orbitals, made orthogonal by Löwdin's method, and our own script averages over energy, so counts and shares are approximate.", "A shell's centre is the mean energy of the middle 80% of its filled states, over all its element's atoms, and its marks are the means around their 10% and 90% points. Its count includes its share of the bonds, so a formally empty shell has one too.", "Energies are from the Fermi level, and states are counted down to −12 eV, or −17 for In 5s and In 5p. A shell may have gaps between its marks, so its centre is a mean and needn't be a level. Weight in a distant band can pull a mark far out, and the centre too.", "Densities of states are of both spins, and are converged to about 5%, except beside narrow peaks and in dips. Those at the Fermi level are averaged over about 0.1 eV, so beside a steep edge they take in its tail.", "These states are calculated without spin–orbit coupling, which would split In 5p."], "caution": "Some of these results are doubtful; see the notes after them.", "values": {"filled_shells": {"Cu 3d": {"electrons_per_atom": 9.8, "centre_eV": -3.25, "lower_mark_eV": -4.4, "upper_mark_eV": -2.3}, "In 5s": {"electrons_per_atom": 1.3, "centre_eV": -6.76, "lower_mark_eV": -9.2, "upper_mark_eV": -1.7}, "In 5p": {"electrons_per_atom": 3.1, "centre_eV": -3.81, "lower_mark_eV": -6.9, "upper_mark_eV": -0.7}}, "states_at_the_fermi_level_per_eV_per_atom": 0.31, "mean_states_per_eV_per_atom_in_ranges_from_the_fermi_level": {"−1.5 to 0 eV": 0.31, "−0.3 to 0 eV": 0.29, "0 to 0.3 eV": 0.31, "0 to 1.5 eV": 0.27}, "shares_at_the_fermi_level_percent": {"Cu 3d": 21, "In 5p": 15, "In 5s": 4, "the rest": 60}, "states_at_the_fermi_level_per_eV_per_atom_of_its_element": {"Cu 3d": 0.086, "In 5s": 0.097, "In 5p": 0.39}}, "structure": {"cell": {"a": 4.316, "b": 5.443, "c": 9.137}, "sites": [["Mg", "2a", 0, 0, 0], ["Cu", "2a", 0, 0, 0.501], ["Cu", "2b", 0.5, 0, 0.8208], ["Cu", "4d", 0, 0.2299, 0.7422], ["Cu", "4e", 0.5, 0.2336, 0.5765], ["In", "2b", 0.5, 0, 0.3196]], "relaxed_in": "r²SCAN", "starting_structure": "a calculated one from the Alexandria database"}, "ground_state": {"method": "r²SCAN", "program": "our DFT code", "energy_above_hull_meV_per_atom": 69, "magnetic_order": "none"}, "notes_on_the_results": {"notes": ["Within 1.5 eV of the Fermi level the density of states, per eV and atom and averaged over about 0.1 eV, is highest (0.42) at −1.10 eV. Within 1.5 eV of the Fermi level it is lowest (0.21) at the upper end of that range.", "The rest of the states lies in shells that aren't named, such as most elements' outer s, or in no orbital, as between the atoms. At the Fermi level it is so large that the named shells are a poor description. Most metals' empty p shells aren't projected on, so their neighbours' counts and shares take in part of that weight."]}, "run_times": {"this_property": ["Our DFT code, r²SCAN single point with density of states (8 atoms, 8×8×8 k-mesh, 2,940-point k-mesh for the density of states): 39 s on 16 vCPUs (AMD EPYC)."]}}